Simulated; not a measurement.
{"material": "amorphous Al₇₈Ta₂₂ oxide", "family": "amorphous high-κ oxides", "design": {"base": "Al", "second": "Ta", "second_percent": 22, "third": null, "third_percent": 0, "fourth": null, "fourth_percent": 0, "nitrogen": 0}, "nominal_atomic_percent": {"Al": 28.68, "O": 63.24, "Ta": 8.09}, "method": "One cell of this glass, which learned potentials quenched from the melt and DFT then relaxed. One cell's values scatter about the glass's. Springs kept the hot anions from pairing. So fast a quench leaves more disorder than a real glass has, and the composition may really crystallise or unmix. VASP then calculated the cells in r²SCAN+rVV10 at one k-point, without spin. A cell counts as relaxed if no force is over 0.15 eV/Å. A learned potential proposes how the ions follow a strain or a field, and directions in which it slides are pinned. That can leave one cell's modulus a fifth too high. The moduli are Voigt's averages, an upper bound. Neighbours are counted within 1.32 times the cation's usual distance to its three nearest anions, and their means are over the cations. The mean bond length averages each kind of bond's median. The formation energy is from the elements' crystals and molecules, whose runs had their own cutoff and k-meshes, with no correction. The electrons' responses are plain r²SCAN's. The spectrum is of independent electrons on a finer mesh, with the empty bands raised by HSE06's shift. Tauc's line is fitted where α is 30,000 to 200,000 per cm, and no gap is given where it ends well below the cells' lowest transitions. The index is at 633 nm, from ε∞ in a finite field, with that spectrum's dispersion.", "check_against_measurements": {"summary": "Against measurements on dense films and bulk glasses of oxides and oxynitrides, this method's mean error, and its root-mean-square error in a change, were: density 1% low and 5% (45 cases); Young's modulus 18% low and 21% (29 cases); index 1% high and 3% (34 cases); dielectric constant κ 3% low and 37% (76 cases); Tauc gap 13% low and 23% (31 cases, and 1 with no value). Over amorphous materials of all sorts, they were 1% high and 2% for 50 bond lengths, and 1% high and 13% for 53 coordination numbers. No formation energy or thermal conductivity was compared.", "properties": {"density": {"bar": "met", "least_change_taken_as_resolved": "12%"}, "Young's modulus": {"bar": "missed, with an error in a change of 21% (23% among films), against a bar of 11% and 64% for predicting no change", "least_change_taken_as_resolved": "26%"}, "refractive index": {"bar": "missed, with an error in a change of 4.1% among films, against a bar of 3.5% and 19% for predicting no change", "least_change_taken_as_resolved": "7%"}, "dielectric constant κ": {"bar": "missed, with an error in a change of 37% (45% among films), against a bar of 15% and 90% for predicting no change", "least_change_taken_as_resolved": "57%"}, "Tauc gap": {"bar": "missed, with an error in a change of 23%, against a bar of 9% and 39% for predicting no change", "least_change_taken_as_resolved": "26%"}, "mean bond length": {"bar": "missed, with an error in a change of 2.7% among films, against a bar of 2% and 22% for predicting no change", "least_change_taken_as_resolved": "4%"}, "mean coordination number": {"bar": "missed, with an error in a change of 13% (15% among films), against a bar of 10% and 69% for predicting no change", "least_change_taken_as_resolved": "17%"}}}, "atoms_in_the_cell": {"Al": 28, "O": 62, "Ta": 8}, "density_g_per_cm3": 4.714, "youngs_modulus_gpa": 135.036, "mean_coordination": 4.806, "mean_bond_length_angstrom": 1.848, "formation_energy_ev_per_atom": -3.139, "static_dielectric_constant": 10.409, "refractive_index": 1.8, "tauc_gap_ev": 5.276, "bulk_modulus_gpa": 92.733, "shear_modulus_gpa": 53.701, "electronic_dielectric_constant": 3.164, "hse06_gap_between_levels_at_gamma_ev": 5.102, "failures": [], "structure_from_the_learned_potential": {"cubic_cell_side_angstrom": 10.413, "positions_angstrom": {"Al": [[8.595, 5.658, 9.811], [8.274, 8.233, 8.846], [0.176, 6.344, 7.615], [1.098, 0.196, 1.192], [9.886, 0.009, 4.75], [10.048, 5.224, 2.354], [6.605, 2.65, 5.809], [7.584, 0.569, 8.332], [6.312, 1.497, 0.784], [6.093, 9.203, 1.494], [10.162, 3.098, 0.704], [1.52, 8.041, 1.39], [7.75, 7.926, 4.724], [4.757, 7.024, 1.003], [8.994, 8.069, 1.696], [7.765, 5.601, 7.068], [3.463, 0.549, 1.971], [6.916, 0.043, 5.268], [4.882, 3.159, 2.779], [5.116, 5.523, 5.88], [0.21, 9.379, 8.644], [6.799, 5.619, 3.063], [3.429, 1.735, 4.87], [2.756, 5.053, 1.567], [8.952, 0.485, 1.806], [4.226, 2.446, 7.613], [1.562, 3.061, 2.948], [4.914, 7.865, 4.135]], "O": [[3.453, 4.406, 0.048], [5.197, 0.27, 1.444], [6.127, 8.916, 4.841], [4.867, 6.183, 9.655], [1.749, 9.007, 7.498], [7.75, 1.904, 1.73], [7.301, 4.49, 9.879], [1.049, 6.433, 6.087], [1.007, 0.675, 8.509], [9.876, 7.867, 8.057], [6.81, 1.02, 6.742], [3.875, 8.691, 9.013], [2.983, 0.109, 5.354], [8.432, 4.863, 3.106], [1.375, 4.031, 1.084], [9.227, 5.297, 8.097], [5.199, 3.412, 8.627], [0.13, 6.96, 1.936], [9.3, 1.048, 3.494], [6.63, 1.085, 9.625], [1.849, 1.436, 2.33], [3.362, 4.033, 2.8], [0.519, 3.826, 6.603], [1.098, 4.997, 3.569], [1.211, 9.089, 10.171], [8.786, 1.981, 8.018], [2.912, 6.783, 1.308], [1.434, 5.811, 8.775], [5.666, 6.269, 4.35], [0.076, 0.983, 6.053], [2.428, 9.453, 2.0], [10.187, 9.473, 1.855], [6.322, 3.815, 3.539], [7.773, 9.565, 1.641], [9.486, 4.776, 0.654], [10.108, 3.231, 2.608], [4.209, 1.599, 3.311], [5.016, 8.15, 2.432], [8.444, 9.523, 5.177], [6.768, 9.105, 8.14], [6.452, 4.476, 6.468], [10.139, 1.306, 0.717], [3.465, 4.946, 5.758], [2.03, 2.809, 4.693], [2.842, 0.754, 0.183], [8.95, 9.912, 8.947], [0.342, 3.134, 9.376], [8.357, 3.108, 5.336], [7.848, 7.343, 3.016], [7.271, 6.691, 8.464], [5.678, 5.602, 1.601], [3.935, 0.78, 7.954], [6.785, 1.495, 4.297], [5.342, 2.946, 1.074], [8.162, 6.674, 5.799], [5.875, 8.151, 0.136], [4.69, 2.469, 5.914], [2.63, 3.135, 7.974], [0.62, 9.101, 4.596], [5.03, 6.929, 6.942], [3.32, 7.783, 4.798], [8.651, 7.38, 0.034]], "Ta": [[1.932, 4.156, 9.354], [0.073, 2.132, 7.513], [8.239, 2.848, 3.516], [2.117, 8.927, 5.621], [2.795, 10.222, 8.978], [5.476, 7.748, 8.548], [5.52, 4.399, 10.143], [1.667, 4.754, 5.393]]}}, "structure_relaxed_by_dft": {"cubic_cell_side_angstrom": 10.402, "positions_angstrom": {"Al": [[8.579, 5.649, 9.799], [8.27, 8.222, 8.842], [0.194, 6.323, 7.594], [1.112, 0.203, 1.17], [9.883, 0.015, 4.751], [10.019, 5.231, 2.351], [6.598, 2.643, 5.82], [7.595, 0.577, 8.326], [6.309, 1.502, 0.779], [6.089, 9.193, 1.492], [10.144, 3.097, 0.698], [1.504, 8.049, 1.392], [7.756, 7.921, 4.728], [4.744, 7.018, 0.991], [8.98, 8.063, 1.696], [7.765, 5.588, 7.068], [3.462, 0.544, 1.967], [6.901, 0.04, 5.277], [4.867, 3.143, 2.793], [5.121, 5.51, 5.879], [0.216, 9.369, 8.632], [6.785, 5.612, 3.062], [3.403, 1.691, 4.872], [2.71, 5.065, 1.609], [8.954, 0.483, 1.804], [4.191, 2.439, 7.598], [1.554, 3.043, 2.944], [4.91, 7.852, 4.129]], "O": [[3.446, 4.439, 0.093], [5.193, 0.271, 1.427], [6.121, 8.899, 4.847], [4.874, 6.181, 9.643], [1.743, 9.011, 7.491], [7.744, 1.905, 1.731], [7.29, 4.468, 9.86], [1.091, 6.488, 6.068], [1.004, 0.685, 8.488], [9.878, 7.845, 8.06], [6.815, 1.028, 6.746], [3.855, 8.666, 9.014], [2.948, 0.065, 5.35], [8.415, 4.862, 3.104], [1.378, 3.985, 1.075], [9.226, 5.285, 8.09], [5.118, 3.436, 8.62], [0.123, 6.956, 1.928], [9.297, 1.044, 3.487], [6.638, 1.139, 9.6], [1.846, 1.422, 2.341], [3.353, 4.022, 2.811], [0.519, 3.892, 6.57], [1.112, 5.027, 3.519], [1.212, 9.091, 10.161], [8.81, 1.972, 7.996], [2.896, 6.788, 1.31], [1.462, 5.786, 8.745], [5.663, 6.256, 4.348], [0.11, 1.017, 6.018], [2.44, 9.439, 1.994], [10.19, 9.458, 1.844], [6.308, 3.811, 3.54], [7.77, 9.558, 1.638], [9.471, 4.778, 0.66], [10.097, 3.239, 2.617], [4.196, 1.58, 3.313], [5.023, 8.135, 2.427], [8.439, 9.523, 5.188], [6.775, 9.104, 8.132], [6.452, 4.46, 6.475], [10.134, 1.311, 0.717], [3.475, 4.926, 5.779], [2.028, 2.817, 4.694], [2.819, 0.771, 0.182], [8.948, 9.903, 8.941], [0.326, 3.159, 9.364], [8.349, 3.109, 5.34], [7.849, 7.343, 3.021], [7.269, 6.679, 8.462], [5.675, 5.6, 1.599], [3.964, 0.766, 7.949], [6.779, 1.494, 4.301], [5.328, 2.937, 1.089], [8.159, 6.662, 5.799], [5.874, 8.151, 0.128], [4.673, 2.448, 5.902], [2.561, 3.058, 7.951], [0.597, 9.073, 4.572], [5.026, 6.915, 6.93], [3.307, 7.735, 4.755], [8.633, 7.368, 0.042]], "Ta": [[1.949, 4.136, 9.361], [0.109, 2.16, 7.49], [8.228, 2.846, 3.516], [2.083, 8.846, 5.606], [2.792, 10.212, 8.958], [5.471, 7.747, 8.538], [5.504, 4.395, 10.147], [1.686, 4.777, 5.355]]}}, "run_times": ["melt and quench on the learned potential PET-MAD-S 1.6 (with VASP's single points, to correct its pressure), 6 runs (98 to 103 atoms): 3,354 to 8,320 s each on 4 vCPUs (AMD EPYC, Intel Xeon).", "r²SCAN+rVV10 relaxation in VASP, 6 runs (98 to 103 atoms): 235 to 746 s each on 16 vCPUs (AMD EPYC, Intel Xeon).", "r²SCAN response to a field in VASP, 4 runs (98 atoms): 525 to 1,123 s each on 16 vCPUs (AMD EPYC, Intel Xeon).", "r²SCAN+rVV10 force constants in VASP, 4 runs (98 atoms): 382 to 597 s each on 16 vCPUs (AMD EPYC, Intel Xeon).", "r²SCAN+rVV10 elastic constants in VASP, 6 runs (98 to 103 atoms): 382 to 869 s each on 16 vCPUs (AMD EPYC, Intel Xeon).", "HSE06 levels in VASP, 4 runs (98 atoms): 122 to 173 s each on 16 vCPUs (AMD EPYC, Intel Xeon).", "r²SCAN optical spectrum in VASP, 4 runs (98 atoms): 388 to 947 s each on 16 vCPUs (AMD EPYC, Intel Xeon)."]}